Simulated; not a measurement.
{"formula": "Na3DyCl6", "space_group": "P2_1/c", "property": "point defect", "of": {"defect": "Mg on Dy's site"}, "method": {"name": "HSE06 supercell at one k-point, with the atoms held where r²SCAN+rVV10 left them after a search in PBEsol, and corrected for its size", "program": "VASP 6.6.1, with our DFT code for the band gap and the permittivities, and pydefect 0.10.1 for the correction", "known_error": "Only two deep acceptors' levels were checked, which were 0.06 and 0.13 eV deeper than measured; it binds localised holes less deeply than our study in r²SCAN, by up to 2 eV in the widest gaps."}, "notes": ["Charges from +1 to −1 were calculated, in a supercell of 60 atoms whose images lie 9.9 Å apart. There, at one mean-value k-point, away from Γ, VASP relaxed twelve defect structures with PBEsol, and then, with r²SCAN+rVV10, the best at each charge that the defect held. A relaxation stops, often at its first step in the second functional, once it is predicted to gain under 4 meV more in the first or 8 meV in the second, and that gain is counted. One that runs out of steps may have up to 50 meV left. The size correction (after Kumagai and Oba) uses a static permittivity taken as 7 to 40 by axis. In our DFT code's perturbation theory with r²SCAN a polar vibration is too near zero in frequency to fix the permittivity, and that vibration is taken as real and very soft.", "This Mg has no valence electron left to give once the defect's charge is −1, so at +1 the further holes are on the host's atoms. Only the nearest neighbours are listed, so longer bonds may be left out.", "The remaining notes are on the crystal's structure and ground state.", "Dy is calculated as trivalent, with its 4f electrons held in the core, so their moment and levels are left out. Its PAW file is pslibrary's, regenerated with an added f projector that was set by agreement with VASP.", "The gap in r²SCAN+rVV10 is usually too narrow, but the 4f levels that are left out, above all Pr's and Tb's, can really lie inside a wide gap, and make the real one narrower still."], "caution": "Some of these results are doubtful; see the notes after them.", "structure": {"cell": {"a": 6.7, "b": 7.226, "c": 11.932, "beta": 122.89}, "sites": [["Na", "2a", 0, 0, 0], ["Na", "4e", 0.2077, 0.0882, 0.7418], ["Dy", "2d", 0.5, 0, 0.5], ["Cl", "4e", 0.1114, 0.1802, 0.4313], ["Cl", "4e", 0.2518, 0.6917, 0.4205], ["Cl", "4e", 0.4052, 0.0625, 0.2576]], "relaxed_in": "r²SCAN+rVV10", "starting_structure": "a measured one from the Crystallography Open Database"}, "values": {"host_band_gap_eV": 6.77, "stable_charges": [1, -1], "transition_levels": [{"charges": "+1/-1", "above_valence_band_eV": 1.14, "below_conduction_band_eV": 5.62}]}, "ground_state": {"method": "r²SCAN+rVV10", "program": "our DFT code", "energy_above_hull_meV_per_atom": 7, "magnetic_order_without_4f_moments": "none"}, "notes_on_the_results": {"notes": ["VASP then ran HSE06 on three of the defect's structures and on the perfect cell, with the atoms held. Those are the states that were stable in r²SCAN or might become so, and the hybrid hasn't tested any other charge. The valence-band top is the perfect cell's highest level, moved by r²SCAN's step from its k-point to the true top, and the gap of 6.8 eV is HSE06's by our DFT code. The 4f electrons of Dy are held in the core, so any band edge, level or trapping that they would bring is left out.", "As the Fermi level rises through the gap, the defect's charge goes from +1 to −1. (+1/−1) lies 1.14 eV above the valence-band top and 5.62 eV below the conduction-band bottom. It takes more than one electron at once (negative U), and there the charge 0 lies 0.20 eV higher.", "Counting from the valence-band top, the study from r²SCAN+rVV10's energies, in the same gap, has (+1/0) unsettled at 0.16 eV; (0/−1) at 1.96 eV. That study's energy at a charge of 0 isn't plain r²SCAN's, whose self-interaction tends to spread a carrier. The trapped hole's energy is taken from its orbital, as calculated in the same structure without that carrier.", "At a charge of −1, it has 6 Cl at 2.49 to 2.55 Å, where Dy had 6 Cl at 2.61 to 2.64 Å. At a charge of +1, it has 5 Cl at 2.31 to 2.53 Å, where Dy had 6 Cl at 2.61 to 2.64 Å (of which 1 Cl is now 4.02 Å away), and lies 0.6 Å off the site, and one Cl atom has moved 3.0 Å off its site, and two Cl have formed a bond of 2.12 Å.", "At a charge of +1, HSE06 leaves a force of 0.8 eV/Å, net of any in the perfect cell, on an atom, so that state might gain up to some tenths of an eV by relaxing. With self-interaction taken out, the study in r²SCAN traps a hole 1.96 eV from the valence-band top, at a charge of 0. Methods can differ by half an eV or more on such a carrier, even on one structure.", "At a charge of −1 at least one starting structure didn't settle, or rearranged the whole cell, and is left out.", "HSE06 often makes so wide a gap too narrow, by a few tenths of an eV or, in the widest, by over 2 eV, so levels may lie further from one edge or both than is given, and one just inside the true gap may be missed."]}, "run_times": {"this_property": ["Our DFT code, r²SCAN single point (20 atoms, 24 k-points): 13 s on 4 vCPUs (Intel Xeon).", "Our DFT code, r²SCAN single point (20 atoms, 90 k-points): 13 s on 16 vCPUs (Intel Xeon).", "Our DFT code, r²SCAN single point with band energies, 2 runs (20 atoms, 24 k-points): 7 s (bands at 51 k-points) and 10 s (bands at 24 k-points) on 16 vCPUs.", "Our DFT code, r²SCAN single point with band energies (20 atoms, 40 k-points, bands at 4 k-points): 23 s on 4 vCPUs (Intel Xeon).", "Our DFT code, HSE06 single point with band energies (20 atoms, 12 k-points, bands at 3 k-points): 85 s on 16 vCPUs (Intel Xeon).", "Our DFT code, r²SCAN DFPT Γ-point phonons, permittivity and Born charges with their ground state (20 atoms, 24 k-points, 96-point k-mesh for the field's response in a reduced basis): 10 min on 16 vCPUs (Intel Xeon).", "pydefect, finite-size charge corrections, 22 runs: 2 to 3 s each on 4 vCPUs (AMD EPYC), summing to 58 s.", "Its runs, timed or not, include those on the perfect crystal, and the semilocal search for the defect's structures."]}}